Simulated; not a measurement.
{"step": "H2* → 2 H*", "covered_by": "Cl*, 7 in the cell, or 7.7 a nm²", "face": "CoAl(110)", "about": "Part of a network of reactions for the thermal atomic layer deposition of CoAl on itself. The slab was cut from the crystal at rev-vdW-DF2's lattice (a = 2.839 Å), and is 6.2 Å thick, with its lowest 50% of atoms held and Al and Co outermost. It's the face that NiAl and RhAl have lowest in rev-vdW-DF2, and its surface energy is 5% above that of CoAl's own lowest, (210), at the middle of the film's range of chemical potentials. In rev-vdW-DF2's tests of this slab with Cl, CO and an adatom, a finer k-mesh than the energies' moved an energy of adsorption by up to 0.02 eV (0.8%), a wider cell (where the site was the same) by 0.006 eV (0.3%), and more held layers by 0.04 eV (1.9%), where the percentages are of those energies' mean size. The clean slab has no moment in rev-vdW-DF2, but r²SCAN+rVV10 has a magnetic state that is 41 meV an atom lower, which isn't used.", "method": "Plane-wave PAW DFT in our DFT code. rev-vdW-DF2 made the structures and vibrations, from starts that learned potentials proposed, and r²SCAN+rVV10, optB88-vdW and RPBE are single points on those structures. optB88-vdW is close kin to rev-vdW-DF2, so their agreement shows little. RPBE has no dispersion, so it binds large fragments too weakly, to the slab and to each other. A star marks what is adsorbed. Energies are electronic, with no zero-point energy unless they say so. PET-MAD ran with D3 dispersion. The slab is Al32Co32, with its lowest 32 atoms held, in a cell of 0.91 nm² by 22.5 Å, with a dipole correction. Its k-mesh is 2×2 shifted for structures and 3×3 shifted for energies, which are extrapolated from a Gaussian smearing of 0.2 eV. Each energy had a search for lower electronic states. rev-vdW-DF2's also tested for a magnet, and the other methods have spin only where it found one. In a bond or a structure the slab's atoms are marked (s) and the layer's (l), and z is from the slab's highest atom under the layer alone. Atoms count as bonded within 1.22 times the sum of their covalent radii plus 0.1 Å, and hollows of different stacking aren't told apart. Wavenumbers are with the slab held still, so by the reduced mass the stretch of a bond to one of its atoms is too low, by up to about half where that atom is much the lighter. The layer is held still too, so the stretch of a heavy atom's bond to one of its light atoms can be several times too low. The layer's copies are spectators, and whatever the equation names is added to them. Every structure has that same count, which stay whole on the slab but are arranged anew, and its energy is taken against the layer alone, as its own search arranged it, which needn't be the lowest way. What is added can squeeze the spectators into the rest of a small cell, which can cost more than on a wide face at this coverage. Only a metal atom that is added, bare or in a complex, may bond to spectators, and not if one of its ligands is their like. Any other bond to one counts as another species, and so as another step. Whether such a layer would form, or last at a process's temperature, isn't tested here. Each reactant and product is at its lowest found, in a cell of its own with the whole layer. But H2* was sought by landing the free molecule, so a lower form may lie behind a barrier. A path may pass through such a form, and the values still count from the given one.", "the_layer_alone_in_rev-vdW-DF2": {"copies_by_their_bonds": {"Cl to 2 Al and 1 Co": 6, "Cl to 1 Al and 2 Co": 1}}, "search": "The learned potential PET-MAD began 18 scans and 40 guesses with the bonds half made, tried tops in 48 further arrangements of the spectators, and refined the lowest. DFT tried 3 of its lowest paths, and a lower one may exist. Moves between sites, of the spectators too, are taken to be faster than the step.", "known_errors": ["Against 15 barriers of small molecules on Ru, Rh, Ir and NiAl, derived from measurements (three are those of functionals that match molecular beams, one of them RPBE), the mean absolute error was 0.41 eV (46% of the mean size) in rev-vdW-DF2, 0.50 (55%) in r²SCAN+rVV10, 0.35 (39%) in optB88-vdW and 0.16 (18%) in RPBE. On average rev-vdW-DF2 put the 7 from the gas 0.56 eV (77%) too low, the 5 splittings on the surface 0.29 eV (31%) too low and the 3 recombinations 0.28 eV (22%) too high. In rev-vdW-DF2, 29 differences between them of over 0.2 eV (0.87 on average) were 58% off, and 86% had the right sign. So rev-vdW-DF2 missed our pass mark (0.2 eV and 25%, with differences under 50% off and 85% right in sign). RPBE met it. Trends between faces are barely tested. No measured case had a halogen, a precursor or a large ligand, or was on Mo or a silicide.", "That check is of clean faces. Among spectators only two values were checked, water's binding among O on Ru and CO's barrier to burning among O on Rh (with 0.44 of a layer, against the measured 0.5), and the mean absolute error was 0.18 eV (20% of the mean size) in rev-vdW-DF2, 0.33 (37%) in r²SCAN+rVV10, 0.18 (21%) in optB88-vdW and 0.27 (30%) in RPBE. These are too few for a pass.", "A lower arrangement may exist. A fragment that is no step's reactant has seldom had such a start.", "It found one for 1 of the 2 that had none.", "In 14 random cases with no spin in the narrower cells, VASP's r²SCAN+rVV10 gave the saddles' heights over their two ends within 0.008 eV of this program's on average (1.0% of their mean size), and 0.04 eV at worst."], "outcome": "The top is a saddle that was converged on DFT's forces, with a negative curvature along its mode. DFT relaxations from its two sides gave the structures before and after it. Those could stop at 0.05 eV/Å, so either may be a shelf and no true minimum.", "top_above_the_reactants_eV": {"covered": {"optB88-vdW": 1.31, "RPBE": 1.41}}, "top_above_the_free_molecule_eV": {"covered": {"r²SCAN+rVV10": 1.06, "RPBE": 1.44, "signs": "agree"}, "clean": {"rev-vdW-DF2": 0.03, "r²SCAN+rVV10": -0.03, "optB88-vdW": 0.03, "RPBE": 0.15}}, "top_above_the_products_eV": {"covered": {"r²SCAN+rVV10": 2.41, "optB88-vdW": 2.12, "RPBE": 2.12}, "clean": {"rev-vdW-DF2": 1.5, "r²SCAN+rVV10": 1.68, "optB88-vdW": 1.38, "RPBE": 1.35}}, "reaction_energy_eV": {"covered": {"rev-vdW-DF2": -0.92, "r²SCAN+rVV10": -1.29, "optB88-vdW": -0.81, "RPBE": -0.71, "range": "0.58 eV, 62% of their mean size (0.48 eV without RPBE)", "signs": "agree"}}, "rise_of_the_top_from_the_clean_face_eV": {"r²SCAN+rVV10": 1.08, "optB88-vdW": 1.19, "RPBE": 1.29, "signs": "agree"}, "rates": {"about": "By transition-state theory, at kT/h over the highest in free energy of the top and the two sides, with no tunnelling, diffusion or count of equivalent paths. Where two fragments meet, a constant is per site, and is to be multiplied by both coverages. The adsorbate's atoms vibrate harmonically on a rigid slab, with imaginary modes and those under 50 cm⁻¹ raised to that, which understates the entropy of what is loosely bound. They leave out the layer's own vibrations and the entropy of its arrangements.", "°C": [200, 300, 400], "forward": {"rev-vdW-DF2_zero_point_change_to_the_top_eV": -0.02, "rev-vdW-DF2_prefactor_over_the_top_at_300_°C_per_s": "1.6e+10", "log10_rate_constant_per_s": {"rev-vdW-DF2": [-2.3, -0.3, 1.2], "r²SCAN+rVV10": [-1.3, 0.6, 1.9], "optB88-vdW": [-3.3, -1.1, 0.5], "RPBE": [-4.4, -2.0, -0.3], "range": [3.1, 2.6, 2.2], "range_without_RPBE": [2.0, 1.7, 1.4]}}, "backward": {"rev-vdW-DF2_zero_point_change_to_the_top_eV": -0.11, "rev-vdW-DF2_prefactor_over_the_top_at_300_°C_per_s": "1.9e+13", "log10_rate_constant_per_s": {"rev-vdW-DF2": [-8.4, -4.5, -1.8], "r²SCAN+rVV10": [-11.3, -6.9, -3.9], "optB88-vdW": [-8.3, -4.4, -1.7], "RPBE": [-8.3, -4.4, -1.7], "range": [3.0, 2.5, 2.2], "range_without_RPBE": [3.0, 2.5, 2.2]}}, "from_the_gas": {"about": "Of an ideal gas that is trapped at every collision, and then either leaves or takes this step, on 15 sites a nm². It assumes a free way to where the path begins, which may be a ready hole in the layer, so the real chance may be orders of magnitude lower.", "collisions_per_site_and_s_at_10_Pa": [57000.0, 52000.0, 48000.0], "log10_chance_per_collision_if_the_way_in_is_free": {"rev-vdW-DF2": [-13.7, -11.6, -10.1], "r²SCAN+rVV10": [-12.8, -10.9, -9.5], "optB88-vdW": [-14.5, -12.3, -10.7], "RPBE": [-16.9, -14.2, -12.4], "range": [4.1, 3.3, 2.9], "range_without_RPBE": [1.7, 1.4, 1.2]}}}, "in_rev-vdW-DF2": {"apart": {"H2*": "it lies clear of the slab", "H*": "H to 1 Al and 2 Co"}, "along_the_path": {"before": {"eV_against_the_top_on_the_structures_mesh": -1.23, "parting_H1–H2_Å": 0.75, "bonded": "it lies clear of the slab"}, "top": {"eV_against_the_top_on_the_structures_mesh": 0.0, "parting_H1–H2_Å": 0.97, "bonded": "H to 1 Al (×2)"}, "after": {"eV_against_the_top_on_the_structures_mesh": -1.73, "parting_H1–H2_Å": 2.78, "bonded": "H to 2 Al and 1 Co; H to 1 Al and 2 Co"}}, "at_the_top": {"bonds_to_the_slab_Å": {"H1–Al(s)": [1.88], "H2–Al(s)": [1.85]}, "own_bonds_Å": {"H1–H2": 0.97}, "bader_charge_e": -0.34, "bader_charges_e": {"H1": -0.15, "H2": -0.19}, "work_function_eV": {"the_layer_alone": 5.37, "with_it": 5.36}, "wavenumbers_cm-1": "1090i 377 522 781 1262 1548", "to_the_nearest_spectators_Å": ["H1–Cl(l) 2.60", "H1–Cl(l) 2.89", "H1–Cl(l) 2.90"], "structure_Å": "H1 0.00 0.00 1.10; H2 -0.69 0.64 1.33; Al(s) 0.10 1.38 -0.17; Cl(l) 2.01 -1.49 1.79; Cl(l) -1.35 -2.47 1.76; Cl(l) 1.90 2.08 1.78"}}, "notes": ["On the clean face, the saddle's mode hardly changes the reacting H–H distance, so it's mainly another motion, such as a turn, a slide or an approach to the slab.", "The two faces' tops are bound in unlike ways, so their difference includes a change of path."], "doubts": ["Some of these results are doubtful; see the notes after them."], "notes_on_the_results": {"doubts": ["On PET-MAD 17 of 56 starts of H2* broke up, so it may split where it reaches the slab, as most of those starts put it in a ready hole in the layer. Its state is only the lowest that stayed whole.", "The top had the program's warning on its electronic state: unconfirmed nonmagnetic state."]}, "run_times": ["a search for a fragment's layers with the learned potential PET-MAD (80 atoms): 1,915 s on 16 vCPUs (AMD EPYC).", "anneals by molecular dynamics, and relaxations with a learned potential, and not DFT (71 atoms): 99 s on one shared H100.", "relaxations with a learned potential, and not DFT (71 atoms): 1 s on one shared H100.", "rev-vdW-DF2 relaxation of a slab in our DFT code, 4 runs (71 atoms): 44 to 106 s each on 16 vCPUs (AMD EPYC).", "rev-vdW-DF2 single point on a slab in our DFT code, with a search for lower electronic states, 3 runs (71 to 73 atoms): 15 to 1,107 s each on 16 vCPUs (AMD EPYC).", "a search for a fragment's poses with the learned potential PET-MAD (66 atoms): 167 s on 16 vCPUs (AMD EPYC).", "a search for a step's saddles with the learned potential PET-MAD, 2 runs (66 to 73 atoms): 2,308 to 2,589 s each on 16 vCPUs (AMD EPYC, Intel Xeon).", "a search for a fragment's poses among spectators with the learned potential PET-MAD (73 atoms): 229 s on 16 vCPUs (Intel Xeon).", "rev-vdW-DF2 search for a saddle and its ends in our DFT code, with the learned potential PET-MAD choosing the steps (73 atoms): 1,699 s on 16 vCPUs (Intel Xeon).", "r²SCAN+rVV10 single point on a slab in our DFT code, with a search for lower electronic states, 2 runs (71 to 73 atoms): 97 to 125 s each on 16 vCPUs (AMD EPYC, Intel Xeon).", "optB88-vdW single point on a slab in our DFT code, with a search for lower electronic states, 2 runs (71 to 73 atoms): 24 to 42 s each on 16 vCPUs (AMD EPYC).", "RPBE single point on a slab in our DFT code, with a search for lower electronic states, 2 runs (71 to 73 atoms): 30 to 35 s each on 16 vCPUs (AMD EPYC, Intel Xeon).", "rev-vdW-DF2 force constants of an adsorbate by finite differences in our DFT code (73 atoms): 95 s on 16 vCPUs (AMD EPYC)."]}